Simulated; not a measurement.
{"material": "amorphous B₀.₇Ga₀.₃O₁.₅ on monolayer MoS₂", "family": "amorphous insulators on monolayer channels", "design": {"channel": "MoS2", "host": "B", "guest": "Ga", "share": 0.3, "nitrogen": 0}, "what": "one periodic stack of amorphous B₀.₇Ga₀.₃O₁.₅ and monolayer MoS₂, with two interfaces", "formula": "Ga17Mo12B39H8O88S24", "method": "A stack is periodic, with one perfect trigonal prismatic sheet of 12 formula units between the two faces of a film of the insulator. The film was melted and quenched alone by the learned potential PET-MAD, with every mass set to 25 u, and four hydrogens on each face, which extra anions balance (two H₂O in an oxide). Restraints kept it within 21 Å, the anions apart, and each hydrogen on an anion near its face. That potential, with D3's dispersion, laid the sheet on the film and set the stack's height. Then r²SCAN+rVV10 relaxed its atoms for up to about eight steps at Γ, and r²SCAN at one other k-point lined up the sheet and the film's middle by the potentials at their atoms. The insulator's edges are medians over 6 cells of the glass alone, which PET-MAD quenched and r²SCAN relaxed. They are from PBE0 with 1/ε∞ of exact exchange, in one snapshot of PET-MAD's zero-point and 300 K vibrations. The sheet is cut from the 2H crystal, as r²SCAN+rVV10 relaxes that. Its edges are the free sheet's in HSE06, each moved as spin–orbit coupling moves r²SCAN's. The code is our DFT code, but for the crystal, the spin–orbit shifts and the glass's ε∞, which are VASP's.", "check_against_measurements": {"summary": "This method failed its check, against 20 barriers for holes by photoemission on MoS₂ and WS₂ of one or more layers. A change of insulator was 1.31 eV off (root mean square), where 0.5 was allowed and predicting no change gives 1.28. The values were 1.0 eV off, and the worst, one each of TiO₂ and ZnO, 2.5 eV. Three changes of channel on silica were 0.95 eV off, against 0.57. Six conduction edges by internal photoemission were from 0.4 eV too low to 1.4 eV too high. These figures are from before hydrogen was tethered to the anions in the melt. The channel's gap, which the barrier for electrons subtracts, is unchecked, as are the density, the permittivity and the bonds.", "properties": {}}, "caveats": ["The barriers rest on the dipoles of the film's faces, which the potential and the assumed amount of hydrogen set, and the standard errors leave that out. The potential feels no long-range field, and nothing keeps a film unpolarised. So a stack's barriers are for the film's middle, between faces whose own can differ by 2 eV. An insulator that is grown on a sheet may meet it quite differently, and its screening of the sheet's gap isn't included.", "A stack has a gap if r²SCAN gives it over 0.3 eV at its one k-point. The others are averaged in, and the mean is unsound if they are the majority.", "By our own rule, a cell is partly crystallised if its cations' strongest Bragg peak is over half a perfect crystal's. Glassy ones have 0.15 to 0.4 of it, and some lie between.", "The hybrid's gaps of these glasses can miss those of real films by about 2 eV either way. Silica's is 9.9 eV against a measured 8.9 (Afanas'ev and Stesmans, 2000).", "The quick quench leaves defects in some films, such as molecules of water, or silicon with under four anions."], "this_stack": {"electron_barrier_ev": 1.823, "hole_barrier_ev": 4.092, "r2scan_gap_at_one_k_point_ev": 2.122}, "mean_of_all_stacks": {"electron_barrier_ev": 2.111, "hole_barrier_ev": 3.804, "percent_with_a_gap": 93.75}, "partly_crystallised": false, "strongest_bragg_peak_of_the_cations": 0.175, "closest_pair_across_without_hydrogen": {"atoms": "S–O", "angstrom": 2.99}, "hydrogens_on_no_anion": 0, "oxygens_with_two_or_more_hydrogens": 1, "quench_ps": 14.1, "structure_from_learned_potential": {"lattice_angstrom": [[11.0, 0.0, 0.0], [-5.5, 9.526, 0.0], [0.0, 0.0, 27.1]], "sites_fractional": [["Mo", 0.167, 0.6742, 0.064], ["S", 0.834, 0.341, 0.0069], ["S", 0.8336, 0.341, 0.1215], ["Mo", 0.3337, 0.0073, 0.0638], ["S", 0.0002, 0.673, 0.0064], ["S", 0.0002, 0.6751, 0.1211], ["Mo", 0.1673, 0.1735, 0.0638], ["S", 0.8336, 0.8405, 0.0054], ["S", 0.8315, 0.8402, 0.1196], ["Mo", 0.3344, 0.5072, 0.0641], ["S", 0.0018, 0.1753, 0.0063], ["S", 1.0, 0.1726, 0.121], ["Mo", 0.4998, 0.84, 0.0637], ["S", 0.1674, 0.5073, 0.0073], ["S", 0.1671, 0.5074, 0.1214], ["Mo", 0.5005, 0.3397, 0.064], ["S", 0.1683, 0.0085, 0.0061], ["S", 0.1673, 0.0075, 0.1209], ["Mo", 0.6666, 0.6735, 0.063], ["S", 0.3337, 0.3401, 0.0071], ["S", 0.3335, 0.3399, 0.1215], ["Mo", 0.8336, 0.0073, 0.063], ["S", 0.4997, 0.6737, 0.0062], ["S", 0.5022, 0.6746, 0.1209], ["Mo", 0.6666, 0.1738, 0.0641], ["S", 0.333, 0.8405, 0.0064], ["S", 0.3337, 0.8414, 0.1211], ["Mo", 0.8336, 0.5076, 0.0641], ["S", 0.5006, 0.1732, 0.0068], ["S", 0.4998, 0.1731, 0.1217], ["Mo", 0.0005, 0.841, 0.0632], ["S", 0.6676, 0.5065, 0.0065], ["S", 0.6671, 0.5085, 0.1211], ["Mo", 0.0003, 0.3402, 0.0642], ["S", 0.6662, 0.0077, 0.0062], ["S", 0.6672, 0.0066, 0.1209], ["O", 0.3395, 0.3844, 0.2584], ["O", 0.6576, 0.7762, 0.5778], ["O", 0.5249, 0.777, 0.4166], ["Ga", 0.9791, 0.9375, 0.7676], ["O", 0.6989, 0.7118, 0.4518], ["O", 0.4989, 0.346, 0.5629], ["O", 0.4925, 0.322, 0.9157], ["B", 0.629, 0.4507, 0.5474], ["Ga", 0.3735, 0.3721, 0.8873], ["O", 0.7452, 0.4657, 0.5702], ["B", 0.5251, 0.8767, 0.4488], ["O", 0.1895, 0.8542, 0.6461], ["O", 0.1771, 0.5167, 0.2709], ["B", 0.2895, 0.7994, 0.8781], ["O", 0.8796, 0.7677, 0.8483], ["O", 0.3221, 0.7512, 0.3007], ["Ga", 0.0404, 0.8707, 0.516], ["B", 0.2792, 0.5731, 0.897], ["B", 0.7728, 0.9056, 0.3203], ["O", 0.4723, 0.4538, 0.824], ["B", 0.1562, 0.1155, 0.5755], ["O", 0.1195, 0.7659, 0.5027], ["O", 0.6711, 0.4465, 0.8558], ["O", 0.7219, 0.4921, 0.3566], ["O", 0.2114, 0.2228, 0.8689], ["O", 0.8885, 0.2436, 0.2699], ["O", 0.0455, 0.0859, 0.7152], ["B", 0.8973, 0.8339, 0.2559], ["O", 0.3304, 0.6335, 0.5991], ["O", 0.8553, 0.9265, 0.2762], ["B", 0.5415, 0.9127, 0.7044], ["Ga", 0.7713, 0.7367, 0.6174], ["O", 0.9112, 0.893, 0.6465], ["O", 0.6052, 0.6436, 0.6554], ["O", 0.6774, 0.7032, 0.7393], ["B", 0.5053, 0.1198, 0.6988], ["B", 0.789, 0.4176, 0.3452], ["O", 0.8516, 0.7341, 0.5207], ["O", 0.6217, 0.871, 0.4844], ["Ga", 0.504, 0.7232, 0.623], ["O", 0.553, 0.955, 0.2872], ["O", 0.9826, 0.528, 0.587], ["O", 0.6608, 0.25, 0.896], ["O", 0.841, 0.1317, 0.6478], ["O", 0.5548, 0.1405, 0.5083], ["Ga", 0.6887, 0.1333, 0.3056], ["O", 0.3885, 0.0716, 0.671], ["B", 0.5738, 0.6148, 0.7058], ["Ga", 0.3515, 0.4346, 0.7718], ["B", 0.4276, 0.8871, 0.3094], ["O", 0.0209, 0.0399, 0.3607], ["O", 0.8678, 0.7134, 0.2776], ["O", 0.362, 0.5189, 0.9092], ["O", 0.0547, 0.2913, 0.3446], ["O", 0.6867, 0.0259, 0.8299], ["B", 0.9688, 0.0589, 0.4796], ["O", 0.2207, 0.0159, 0.8442], ["B", 0.7786, 0.0459, 0.7945], ["O", 0.3958, 0.9599, 0.3442], ["B", 0.2843, 0.6525, 0.2645], ["B", 0.3726, 0.3426, 0.5569], ["O", 0.5484, 0.0336, 0.72], ["B", 0.475, 0.1978, 0.256], ["B", 0.3163, 0.967, 0.6357], ["O", 0.3727, 0.9857, 0.5899], ["O", 0.0338, 0.0487, 0.8204], ["O", 0.6864, 0.0509, 0.5757], ["B", 0.0719, 0.952, 0.365], ["B", 0.0482, 0.5023, 0.5483], ["B", 0.6217, 0.7726, 0.448], ["O", 0.1367, 0.4907, 0.8935], ["O", 0.1473, 0.7449, 0.88], ["O", 0.9724, 0.8802, 0.2134], ["O", 0.6319, 0.4356, 0.7697], ["O", 0.6744, 0.2072, 0.6257], ["O", 0.4653, 0.9524, 0.4487], ["O", 0.2106, 0.0003, 0.3587], ["O", 0.1086, 0.9789, 0.5698], ["O", 0.445, 0.5192, 0.7162], ["O", 0.8816, 0.6529, 0.6251], ["B", 0.607, 0.3378, 0.8915], ["O", 0.1389, 0.4525, 0.5562], ["B", 0.1397, 0.2215, 0.7315], ["Ga", 0.0279, 0.822, 0.6709], ["O", 0.3805, 0.9362, 0.8633], ["B", 0.6455, 0.3254, 0.7536], ["O", 0.1266, 0.1593, 0.2629], ["B", 0.0435, 0.6413, 0.4794], ["O", 0.9496, 0.1409, 0.4484], ["O", 0.2617, 0.2126, 0.5393], ["O", 0.788, 0.9275, 0.7753], ["Ga", 0.729, 0.9396, 0.5418], ["O", 0.7325, 0.2848, 0.7802], ["B", 0.7342, 0.6608, 0.4942], ["B", 0.1073, 0.4134, 0.7551], ["O", 0.9904, 0.804, 0.7354], ["O", 0.0194, 0.5182, 0.5001], ["O", 0.3582, 0.4534, 0.5663], ["O", 0.9298, 0.498, 0.3321], ["O", 0.5234, 0.8729, 0.6569], ["O", 0.0686, 0.0132, 0.4694], ["O", 0.9844, 0.6364, 0.4331], ["B", 0.7427, 0.1334, 0.6191], ["O", 0.6308, 0.5298, 0.5082], ["O", 0.9061, 0.0129, 0.5241], ["O", 0.1916, 0.7894, 0.3887], ["Ga", 0.0267, 0.42, 0.3102], ["O", 0.7894, 0.0359, 0.3323], ["Ga", 0.9754, 0.0851, 0.6521], ["B", 0.5938, 0.4473, 0.8167], ["Ga", 0.9788, 0.1304, 0.3012], ["B", 0.3519, 0.0346, 0.8418], ["O", 0.9811, 0.4148, 0.7618], ["O", 0.866, 0.1702, 0.7724], ["Ga", 0.2601, 0.1668, 0.4683], ["O", 0.3527, 0.0772, 0.4569], ["O", 0.3559, 0.6888, 0.2208], ["B", 0.2647, 0.2427, 0.2593], ["B", 0.2691, 0.9158, 0.3648], ["O", 0.1278, 0.1795, 0.6119], ["B", 0.8622, 0.2928, 0.77], ["B", 0.2716, 0.511, 0.5745], ["O", 0.3461, 0.7184, 0.8905], ["O", 0.35, 0.1773, 0.2533], ["B", 0.0541, 0.7388, 0.3996], ["B", 0.1602, 0.1023, 0.8436], ["Ga", 0.7927, 0.6708, 0.3391], ["O", 0.593, 0.2087, 0.2568], ["B", 0.671, 0.8187, 0.752], ["O", 0.7178, 0.7862, 0.3461], ["B", 0.459, 0.0622, 0.4742], ["B", 0.8717, 0.549, 0.5929], ["O", 0.5601, 0.8343, 0.7408], ["O", 0.2533, 0.2881, 0.4273], ["Ga", 0.6222, 0.1455, 0.8403], ["O", 0.9841, 0.805, 0.377], ["O", 0.5722, 0.2581, 0.7136], ["O", 0.723, 0.2742, 0.3477], ["O", 0.463, 0.1432, 0.819], ["O", 0.2206, 0.4885, 0.7834], ["Ga", 0.5476, 0.1183, 0.5745], ["O", 0.2532, 0.2475, 0.7574], ["Ga", 0.0823, 0.214, 0.4], ["O", 0.1044, 0.3221, 0.7188], ["H", 0.888, 0.2564, 0.2347], ["H", 0.2799, 0.4258, 0.263], ["H", 0.3181, 0.6109, 0.1982], ["H", 0.9933, 0.8115, 0.2002], ["H", 0.8205, 0.6704, 0.8575], ["H", 0.115, 0.8072, 0.8684], ["H", 0.0944, 0.5463, 0.8844], ["H", 0.8554, 0.8214, 0.8702]]}, "structure_after_r2scan": {"lattice_angstrom": [[11.0, 0.0, 0.0], [-5.5, 9.526, 0.0], [0.0, 0.0, 27.1]], "sites_fractional": [["Mo", 0.1897, 0.6893, 0.0655], ["S", 0.8558, 0.3551, 0.0079], ["S", 0.8561, 0.3556, 0.1234], ["Mo", 0.3559, 0.0223, 0.0653], ["S", 0.0227, 0.6885, 0.0077], ["S", 0.0226, 0.6895, 0.1227], ["Mo", 0.1887, 0.1889, 0.0654], ["S", 0.8562, 0.8561, 0.0069], ["S", 0.8542, 0.855, 0.1218], ["Mo", 0.3562, 0.5226, 0.0655], ["S", 0.0228, 0.1898, 0.0075], ["S", 0.0215, 0.1879, 0.1231], ["Mo", 0.5226, 0.8556, 0.0652], ["S", 0.1896, 0.5225, 0.0083], ["S", 0.1893, 0.5223, 0.1232], ["Mo", 0.5223, 0.355, 0.0654], ["S", 0.1898, 0.0231, 0.0073], ["S", 0.1895, 0.0227, 0.1225], ["Mo", 0.6891, 0.6885, 0.0643], ["S", 0.3553, 0.3557, 0.0083], ["S", 0.3556, 0.3553, 0.1232], ["Mo", 0.8554, 0.0223, 0.0648], ["S", 0.5218, 0.6889, 0.0073], ["S", 0.5249, 0.6896, 0.1223], ["Mo", 0.6892, 0.1887, 0.0658], ["S", 0.3557, 0.8557, 0.0076], ["S", 0.3564, 0.856, 0.123], ["Mo", 0.8558, 0.5218, 0.0655], ["S", 0.5231, 0.1884, 0.0084], ["S", 0.5219, 0.1886, 0.1234], ["Mo", 0.0225, 0.8561, 0.0649], ["S", 0.689, 0.5204, 0.0073], ["S", 0.6892, 0.5228, 0.1227], ["Mo", 0.0225, 0.3555, 0.0656], ["S", 0.6886, 0.0229, 0.0075], ["S", 0.6893, 0.0215, 0.1231], ["O", 0.3628, 0.3823, 0.2608], ["O", 0.6352, 0.789, 0.5773], ["O", 0.5817, 0.856, 0.411], ["Ga", 0.9574, 0.9114, 0.771], ["O", 0.6907, 0.7399, 0.4602], ["O", 0.4727, 0.3472, 0.5623], ["O", 0.4742, 0.3036, 0.9156], ["B", 0.603, 0.4552, 0.5491], ["Ga", 0.3634, 0.3632, 0.8869], ["O", 0.7188, 0.4643, 0.57], ["B", 0.5558, 0.9372, 0.4445], ["O", 0.1651, 0.8532, 0.642], ["O", 0.1956, 0.5072, 0.2703], ["B", 0.2893, 0.7954, 0.8734], ["O", 0.8945, 0.7568, 0.8287], ["O", 0.3254, 0.7434, 0.3003], ["Ga", 0.018, 0.8705, 0.5214], ["B", 0.2812, 0.5718, 0.8943], ["B", 0.7884, 0.8962, 0.3132], ["O", 0.4638, 0.4368, 0.8232], ["B", 0.1268, 0.1186, 0.5793], ["O", 0.0873, 0.7597, 0.5066], ["O", 0.659, 0.4257, 0.8575], ["O", 0.732, 0.4819, 0.3516], ["O", 0.2003, 0.2172, 0.8666], ["O", 0.907, 0.2411, 0.2643], ["O", 0.0322, 0.0624, 0.7167], ["B", 0.9298, 0.8312, 0.2532], ["O", 0.3074, 0.6388, 0.6013], ["O", 0.8815, 0.9207, 0.2718], ["B", 0.5194, 0.9093, 0.7053], ["Ga", 0.7517, 0.7416, 0.6133], ["O", 0.8859, 0.8912, 0.6465], ["O", 0.5844, 0.6446, 0.652], ["O", 0.6554, 0.6911, 0.7364], ["B", 0.4736, 0.1101, 0.7035], ["B", 0.8018, 0.4091, 0.341], ["O", 0.8263, 0.7428, 0.5315], ["O", 0.5971, 0.8899, 0.4886], ["Ga", 0.4839, 0.7285, 0.6231], ["O", 0.557, 0.9461, 0.2859], ["O", 0.9506, 0.516, 0.5902], ["O", 0.6406, 0.2267, 0.8987], ["O", 0.815, 0.129, 0.6578], ["O", 0.5591, 0.1647, 0.5137], ["Ga", 0.6993, 0.1234, 0.3011], ["O", 0.361, 0.0641, 0.6734], ["B", 0.5562, 0.6018, 0.702], ["Ga", 0.3464, 0.4127, 0.7693], ["B", 0.4319, 0.8794, 0.3082], ["O", 0.0257, 0.0315, 0.3593], ["O", 0.8931, 0.7074, 0.2742], ["O", 0.3647, 0.5188, 0.9067], ["O", 0.0608, 0.2811, 0.3412], ["O", 0.6682, 0.0055, 0.83], ["B", 0.9482, 0.0529, 0.4779], ["O", 0.2094, 0.0091, 0.8416], ["B", 0.7631, 0.0312, 0.795], ["O", 0.3998, 0.9546, 0.3421], ["B", 0.3035, 0.6433, 0.2658], ["B", 0.3456, 0.3438, 0.5605], ["O", 0.5139, 0.0205, 0.7243], ["B", 0.4939, 0.1929, 0.2521], ["B", 0.2946, 0.9671, 0.6355], ["O", 0.36, 0.9952, 0.5905], ["O", 0.0176, 0.0366, 0.8206], ["O", 0.6856, 0.077, 0.5799], ["B", 0.0795, 0.9466, 0.3652], ["B", 0.0223, 0.4961, 0.5527], ["B", 0.6292, 0.8148, 0.4512], ["O", 0.1394, 0.488, 0.8899], ["O", 0.1476, 0.7376, 0.869], ["O", 0.0186, 0.884, 0.2144], ["O", 0.6383, 0.4367, 0.7715], ["O", 0.655, 0.2131, 0.634], ["O", 0.5052, 0.0212, 0.4417], ["O", 0.2201, 0.9993, 0.362], ["O", 0.0863, 0.9834, 0.5735], ["O", 0.4355, 0.4906, 0.7119], ["O", 0.856, 0.6505, 0.6252], ["B", 0.5894, 0.317, 0.8928], ["O", 0.114, 0.4482, 0.5619], ["B", 0.1295, 0.1967, 0.7327], ["Ga", 0.0039, 0.8174, 0.6692], ["O", 0.3784, 0.9384, 0.8619], ["B", 0.6364, 0.3179, 0.7538], ["O", 0.1474, 0.1579, 0.2613], ["B", 0.0265, 0.6367, 0.4817], ["O", 0.9283, 0.1249, 0.4424], ["O", 0.2327, 0.2162, 0.543], ["O", 0.7698, 0.9121, 0.7745], ["Ga", 0.713, 0.9576, 0.5452], ["O", 0.726, 0.2752, 0.7731], ["B", 0.7111, 0.6777, 0.5024], ["B", 0.1003, 0.3934, 0.7537], ["O", 0.9682, 0.785, 0.7333], ["O", 0.0002, 0.5149, 0.504], ["O", 0.3346, 0.4536, 0.5744], ["O", 0.9431, 0.4917, 0.3291], ["O", 0.5048, 0.8791, 0.6567], ["O", 0.0491, 0.0062, 0.472], ["O", 0.9894, 0.6315, 0.4324], ["B", 0.7266, 0.1424, 0.6272], ["O", 0.6057, 0.5452, 0.5131], ["O", 0.8845, 0.0181, 0.5225], ["O", 0.2014, 0.7877, 0.3905], ["Ga", 0.0375, 0.4117, 0.3062], ["O", 0.8009, 0.0259, 0.3234], ["Ga", 0.9506, 0.0824, 0.6589], ["B", 0.5871, 0.4331, 0.8177], ["Ga", 0.9935, 0.1257, 0.296], ["B", 0.3421, 0.0344, 0.8396], ["O", 0.9771, 0.3991, 0.7602], ["O", 0.8539, 0.1561, 0.7746], ["Ga", 0.2408, 0.1603, 0.4739], ["O", 0.3391, 0.0744, 0.4692], ["O", 0.3922, 0.6795, 0.2265], ["B", 0.2856, 0.2408, 0.2587], ["B", 0.2771, 0.9127, 0.3651], ["O", 0.0939, 0.1801, 0.6149], ["B", 0.8529, 0.28, 0.7683], ["B", 0.2473, 0.5117, 0.5799], ["O", 0.348, 0.7186, 0.8876], ["O", 0.3697, 0.1744, 0.2513], ["B", 0.0622, 0.7353, 0.3996], ["B", 0.1467, 0.0955, 0.8419], ["Ga", 0.8035, 0.6603, 0.333], ["O", 0.6112, 0.2015, 0.252], ["B", 0.6527, 0.8081, 0.7496], ["O", 0.7281, 0.7755, 0.3383], ["B", 0.4674, 0.0921, 0.4778], ["B", 0.8438, 0.5442, 0.5945], ["O", 0.5442, 0.8278, 0.7384], ["O", 0.2368, 0.2783, 0.4309], ["Ga", 0.5902, 0.1076, 0.8474], ["O", 0.9927, 0.7993, 0.3756], ["O", 0.5382, 0.2464, 0.7192], ["O", 0.7376, 0.2654, 0.3432], ["O", 0.4562, 0.1427, 0.8189], ["O", 0.2177, 0.4704, 0.78], ["Ga", 0.5367, 0.1325, 0.5798], ["O", 0.2438, 0.2239, 0.7581], ["Ga", 0.0733, 0.1996, 0.3978], ["O", 0.0932, 0.2963, 0.7184], ["H", 0.9094, 0.2565, 0.229], ["H", 0.3028, 0.4238, 0.2642], ["H", 0.3647, 0.6017, 0.2043], ["H", 0.0443, 0.8177, 0.202], ["H", 0.8489, 0.6562, 0.8243], ["H", 0.1176, 0.8015, 0.8572], ["H", 0.0946, 0.5399, 0.8793], ["H", 0.8584, 0.7758, 0.8585]]}, "definitions": "The barrier for holes is the channel's valence edge less the insulator's, and that for electrons is the insulator's conduction edge less the channel's. By our own rule, the glass's valence edge passes over one filled level for every 20 anions, which in oxides usually puts it 0.2 to 0.7 eV under the highest, and with nitrogen can put it further. Its conduction edge passes over up to as many empty levels that are spread over fewer than ten atoms.", "run_times": ["r²SCAN and HSE06 on the channel in our DFT code, 2 runs (3 to 12 atoms): 8 to 30 s each on 16 vCPUs (AMD EPYC, Intel Xeon).", "melt, quench and vibrations of the glass with PET-MAD, 6 runs (125 atoms): 2,180 to 3,093 s each on 4 vCPUs (AMD EPYC).", "r²SCAN relaxation of the glass in our DFT code, 6 runs (125 atoms): 155 to 1,099 s each on 16 vCPUs (AMD EPYC, Intel Xeon).", "levels of the glass in our DFT code, once with HSE06 and twice with dielectric-dependent PBE0, 6 runs (125 atoms): 284 to 524 s each on 16 vCPUs (AMD EPYC).", "melt and quench of the film with PET-MAD, 16 runs (152 atoms): 1,976 to 7,142 s each on 4 vCPUs (AMD EPYC).", "relaxation of the sheet on the film with PET-MAD and D3, 16 runs (188 atoms): 478 to 788 s each on 4 vCPUs (AMD EPYC, Intel Xeon).", "r²SCAN+rVV10 relaxation of the stack in our DFT code, 16 runs (188 atoms): 61 to 130 s each on 16 vCPUs (AMD EPYC)."]}